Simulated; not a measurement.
{"fragment": "Pt(MeCp)(CH3)2", "formula": "PtC8H13", "abbreviations": {"MeCp": "methylcyclopentadienyl, C6H7"}, "face": "Pt(111)", "about": "Part of a network of reactions for the thermal atomic layer deposition of Pt on itself. The slab was cut from the crystal at rev-vdW-DF2's lattice (a = 3.954 Å), and is 6.8 Å thick, with its lowest 50% of atoms held. In rev-vdW-DF2's tests of this slab with Cl, CO and an adatom, a finer k-mesh than the energies' moved an energy of adsorption by up to 0.02 eV (1.5%), a wider cell (where the site was the same) by 0.03 eV (1.7%), and more held layers by 0.04 eV (2.7%), where the percentages are of those energies' mean size.", "method": "Plane-wave PAW DFT. rev-vdW-DF2 made the structures and vibrations, from starts that learned potentials proposed, and r²SCAN+rVV10, optB88-vdW and RPBE are single points on those structures. optB88-vdW is close kin to rev-vdW-DF2, so their agreement shows little, and RPBE has no dispersion, so it binds large fragments too weakly. A star marks what is adsorbed. Each fragment is alone in its cell on a clean face, where a film that grows is crowded and rough. Energies are electronic, with no zero-point energy unless they say so. The slab is Pt76, with its lowest 38 atoms held, in a cell of 1.29 nm² by 25 Å, with a dipole correction. Its k-mesh is 2×2 shifted for structures and 3×3 shifted for energies, which are extrapolated from a Gaussian smearing of 0.2 eV. Each energy had a search for lower electronic states. rev-vdW-DF2's also tested for a magnet, and the other methods have spin only where it found one. Free molecules and solids were relaxed in rev-vdW-DF2 too, in cells and meshes of their own, and each method has one cutoff for them and the slab. Atoms count as bonded within 1.22 times the sum of their covalent radii plus 0.1 Å, and hollows of different stacking aren't told apart. Wavenumbers are with the slab held still, so by the reduced mass the stretch of a bond to one of its atoms is too low, by up to about half where that atom is much the lighter.", "search": "The learned potential PET-MAD relaxed 112 starts, which were made by docking it at random sites. It then tried 96 changes to the lowest. Another learned potential relaxed 144 more starts. DFT relaxed 5 of the proposed structures.", "known_errors": ["Against 9 binding energies of H, O and small molecules on Ru, Rh and Ir, derived from measurements, the mean absolute error was 0.33 eV (29% of the mean size) in rev-vdW-DF2, 0.49 (43%) in r²SCAN+rVV10, 0.33 (29%) in optB88-vdW and 0.29 (25%) in RPBE. In rev-vdW-DF2, all of them were too strong. RPBE's error is mostly that of NH₃ and two alkanes, which it binds too weakly or not at all. In rev-vdW-DF2, 7 differences between them of over 0.2 eV (0.61 on average) were 25% off, and 100% had the right sign. So rev-vdW-DF2 missed our pass mark (0.2 eV and 25%, with differences under 50% off and 85% right in sign). Trends between faces are barely tested. No measured case had a halogen, a precursor or a large ligand, or was on Mo or a compound.", "In all 26 whole reactions that were checked against tabulated enthalpies (of metal halides, carbonyls and RuO₄), all four methods put the way from the gaseous precursor to the film too far uphill, by a mean 1.6 to 1.9 eV a molecule (47% to 57% of the mean size). Their spread doesn't show this error, and how it's shared among the steps is unknown.", "A random 75 early fragments were searched again, about three times as hard and from another seed. In rev-vdW-DF2 that found a state over 0.1 eV lower (3% of a mean formation energy) in 6 of them, by at most 0.8 eV. The larger ones among them had had about 50 to 65 starts on PET-MAD, where later ones have 112."], "first_starts_that_became_something_else_on_PET-MAD": {"Pt(MeCp)(CH3)* + CH3*": 1, "Pt(cyclo[C(CH3)CH2CHCHCHCH])(CH3)* + H*": 1, "Pt(cyclo[C(CH3)CHCH2CHCHCH])(CH3)* + H*": 1, "Pt(CH3CHCHC(CH3)CHCH)* + CH3*": 1}, "formation_energy_eV": {"reaction": "Pt(solid) + 8 CH4(g) → Pt(MeCp)(CH3)2* + 9.5 H2(g)", "rev-vdW-DF2": 6.05, "r²SCAN+rVV10": 6.41, "optB88-vdW": 6.05, "RPBE": 9.07, "range": "3.02 eV, 44% of their mean size (0.36 eV without RPBE)", "signs": "agree"}, "in_rev-vdW-DF2": {"bonded": "Pt to 3 Pt; C to 1 Pt (×4)", "bonds_to_the_slab_Å": {"Pt1–Pt(s)": [2.62, 2.67, 2.95], "C14–Pt(s)": [2.25], "C15–Pt(s)": [2.2], "C17–Pt(s)": [2.1], "C19–Pt(s)": [2.13]}, "own_bonds_Å": {"Pt1–C2": 2.08, "Pt1–C6": 2.06, "C10–C14": 1.5, "C14–C15": 1.44, "C15–C17": 1.49, "C17–C19": 1.51, "Pt1–C21": 2.05, "C14–C21": 1.51, "C19–C21": 1.52}, "bader_charge_e": 0.35, "bader_charges_e": {"Pt1": 0.33, "C2": -0.09, "C6": -0.08, "C10": 0.03, "C14": -0.03, "C15": -0.06, "C17": -0.04, "C19": -0.04, "C21": -0.01}, "work_function_eV": {"clean": 5.95, "with_it": 4.73}, "d_band_centre_of_the_bonded_atoms_when_clean_eV": -2.18, "largest_move_of_a_slab_atom_Å": 0.27, "wavenumbers_cm-1": "50 65 87 102 112 127 135 149 157 171 194 213 232 256 329 366 426 436 511 537 580 618 659 735 769 786 798 811 840 859 891 908 920 967 978 993 1000 1029 1129 1174 1187 1206 1209 1225 1268 1353 1361 1388 1392 1398 1403 1414 1431 2884 2912 2919 2922 2981 2983 3016 3018 3019 3023 3028 3034 3038", "poses_and_their_eV_above_it_on_the_structures_mesh": [["Pt to 3 Pt; C to 1 Pt (×4)", 0.0], ["Pt to 3 Pt; C to 1 Pt (×4)", 0.08], ["Pt to 3 Pt; C to 1 Pt (×3)", 0.43]], "structure_Å": "Pt1 0.00 0.00 2.14; C2 1.51 -0.31 3.53; H3 1.73 -1.39 3.54; H4 1.22 0.03 4.53; H5 2.39 0.24 3.16; C6 -1.24 -0.86 3.53; H7 -0.91 -1.90 3.67; H8 -2.26 -0.84 3.11; H9 -1.20 -0.32 4.49; C10 -2.83 2.30 3.11; H11 -3.61 3.04 2.87; H12 -3.18 1.31 2.80; H13 -2.69 2.28 4.21; C14 -1.53 2.66 2.46; C15 -1.14 4.01 2.16; H16 -1.78 4.87 2.39; C17 0.33 4.14 2.05; H18 0.82 4.93 2.65; C19 0.86 2.73 2.20; H20 1.85 2.63 2.65; C21 -0.26 1.92 2.82; H22 -0.18 1.86 3.92; Pt(s) -1.41 0.29 -0.06; Pt(s) 1.32 -0.84 -0.02; Pt(s) 1.00 1.99 0.20; Pt(s) -1.69 3.06 0.25; Pt(s) 0.64 4.76 0.08"}, "notes_on_the_results": {"doubts": ["It has a ring that lies on the slab, and holds its Pt by only one carbon, so it's well on the way to splitting."]}, "run_times": ["a search for a fragment's poses with the learned potential PET-MAD (98 atoms): 960 s on 16 vCPUs (Intel Xeon).", "relaxations with a learned potential, and not DFT (98 atoms): 22 s on one shared H100.", "rev-vdW-DF2 relaxation of a slab, 6 runs (76 to 98 atoms): 85 to 541 s each on 16 vCPUs (AMD EPYC, Intel Xeon).", "rev-vdW-DF2 single point on a slab, with a search for lower electronic states, 3 runs (76 to 98 atoms): 26 to 484 s each on 16 vCPUs (AMD EPYC).", "r²SCAN+rVV10 single point on a slab, with a search for lower electronic states, 2 runs (76 to 98 atoms): 201 to 286 s each on 16 vCPUs (AMD EPYC).", "optB88-vdW single point on a slab, with a search for lower electronic states, 2 runs (76 to 98 atoms): 106 to 138 s each on 16 vCPUs (AMD EPYC, Intel Xeon).", "RPBE single point on a slab, with a search for lower electronic states, 2 runs (76 to 98 atoms): 88 to 176 s each on 16 vCPUs (AMD EPYC, Intel Xeon).", "rev-vdW-DF2 force constants of an adsorbate by finite differences in the DFT code, 4 runs (98 atoms): 462 to 1,517 s each on 16 vCPUs (AMD EPYC, Intel Xeon)."]}